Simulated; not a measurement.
{"step": "cyclo[CCCCHCHCH]* → CCHCHCHCC*", "face": "Al₃Ti(110)", "about": "Part of a network of reactions for the thermal atomic layer deposition of Al3Ti on itself. The slab was cut from the crystal at rev-vdW-DF2's lattice (a = 3.833, c = 8.610 Å), and is 8.1 Å thick, with its lowest 57% of atoms held and Al outermost. In rev-vdW-DF2 it had the lowest surface energy of 23 endings of 9 low-index faces that aren't polar, each in its smallest cell, at chemical potentials midway between those of the film's equilibria with its two neighbouring solids. In rev-vdW-DF2's tests of this slab with Cl, CO and an adatom, a finer k-mesh than the energies' moved an energy of adsorption by up to 0.03 eV (1.9%), a wider cell (where the site was the same) by 0.007 eV (0.5%), and more held layers by 0.07 eV (4.5%), where the percentages are of those energies' mean size.", "method": "Plane-wave PAW DFT in our DFT code. rev-vdW-DF2 made the structures and vibrations, from starts that learned potentials proposed, and r²SCAN+rVV10, optB88-vdW and RPBE are single points on those structures. optB88-vdW is close kin to rev-vdW-DF2, so their agreement shows little, and RPBE has no dispersion, so it binds large fragments too weakly. A star marks what is adsorbed. Each fragment is alone in its cell on a clean face, where a film that grows is crowded and rough. Energies are electronic, with no zero-point energy unless they say so. The slab is Al66Ti18, with its lowest 48 atoms held, in a cell of 1.40 nm² by 25 Å, with a dipole correction. Its k-mesh is 2×2 shifted for structures and 3×3 shifted for energies, which are extrapolated from a Gaussian smearing of 0.2 eV. Each energy had a search for lower electronic states. rev-vdW-DF2's also tested for a magnet, and the other methods have spin only where it found one. Wavenumbers are with the slab held still, so by the reduced mass the stretch of a bond to one of its atoms is too low, by up to about half where that atom is much the lighter. Reactants and products are each at their lowest found, and apart, from runs that aren't among those timed here. Atoms count as bonded within 1.22 times the sum of their covalent radii plus 0.1 Å, and hollows of different stacking aren't told apart.", "search": "The learned potential PET-MAD began 18 scans and 40 guesses with the bonds half made, and refined the lowest, which it also tried at 24 other places. Another learned potential climbed from 32 copies of the lowest tops. DFT tried 2 of the lowest paths, and a lower one may exist. Moves between sites and conformers are taken to be faster than the step. One calculator jumped between all these structures, which is the likely cause of any warning on its trajectory's energy.", "known_errors": ["Against 15 barriers of small molecules on Ru, Rh, Ir and NiAl, derived from measurements (three are those of functionals that match molecular beams, one of them RPBE), the mean absolute error was 0.41 eV (46% of the mean size) in rev-vdW-DF2, 0.50 (55%) in r²SCAN+rVV10, 0.35 (39%) in optB88-vdW and 0.16 (18%) in RPBE. On average rev-vdW-DF2 put the 7 from the gas 0.56 eV (77%) too low, the 5 splittings on the surface 0.29 eV (31%) too low and the 3 recombinations 0.28 eV (22%) too high. In rev-vdW-DF2, 29 differences between them of over 0.2 eV (0.87 on average) were 58% off, and 86% had the right sign. So rev-vdW-DF2 missed our pass mark (0.2 eV and 25%, with differences under 50% off and 85% right in sign). RPBE met it. Trends between faces are barely tested. No measured case had a halogen, a precursor or a large ligand, or was on Mo or a silicide.", "A random 162 steps were searched again on PET-MAD alone, about three times as hard and from another seed. In rev-vdW-DF2 its top was over 0.1 eV lower (about 14% of a typical barrier) in 24, and that much higher in 11. Only 10 of the lower ones were converged saddles that lead to the products, and those were at most 0.5 eV lower.", "As a test of the program alone, VASP made r²SCAN+rVV10 single points on the same structures for 1099 steps of smaller fragments without spin. Its barriers differed from our DFT code's by a mean 0.004 eV (0.6% of their mean size), and by at most 0.03."], "outcome": "The top is a saddle that was converged on DFT's forces, with a negative curvature along its mode. DFT relaxations from its two sides gave the structures before and after it. Those could stop at 0.05 eV/Å, so either may be a shelf and no true minimum.", "top_above_the_reactants_eV": {"rev-vdW-DF2": 1.21, "r²SCAN+rVV10": 1.25, "optB88-vdW": 1.09, "RPBE": 1.34, "range": "0.25 eV, 20% of their mean size (0.16 eV without RPBE)"}, "reaction_energy_eV": {"rev-vdW-DF2": 0.57, "r²SCAN+rVV10": 0.66, "optB88-vdW": 0.53, "RPBE": 0.92, "range": "0.39 eV, 58% of their mean size (0.13 eV without RPBE)", "signs": "agree"}, "rates": {"about": "By transition-state theory, at kT/h over the highest in free energy of the top and the two sides, with no tunnelling, diffusion or count of equivalent paths. Where two fragments meet, a constant is per site, and is to be multiplied by both coverages. The adsorbate's atoms vibrate harmonically on a rigid slab, with imaginary modes and those under 50 cm⁻¹ raised to that, which understates the entropy of what is loosely bound.", "°C": [200, 300, 400], "forward": {"rev-vdW-DF2_zero_point_change_to_the_top_eV": -0.07, "rev-vdW-DF2_prefactor_over_the_top_at_300_°C_per_s": "6.0e+12", "log10_rate_constant_per_s": {"rev-vdW-DF2": [0.6, 2.8, 4.3], "r²SCAN+rVV10": [0.1, 2.4, 4.0], "optB88-vdW": [1.9, 3.8, 5.2], "RPBE": [-0.8, 1.6, 3.3], "range": [2.7, 2.2, 1.9], "range_without_RPBE": [1.8, 1.4, 1.2]}}, "backward": {"rev-vdW-DF2_zero_point_change_to_the_top_eV": 0.02, "rev-vdW-DF2_prefactor_over_the_top_at_300_°C_per_s": "1.1e+13", "log10_rate_constant_per_s": {"rev-vdW-DF2": [6.0, 7.3, 8.1], "r²SCAN+rVV10": [6.6, 7.7, 8.5], "optB88-vdW": [6.9, 8.0, 8.8], "RPBE": [8.3, 9.2, 9.8], "range": [2.3, 1.9, 1.7], "range_without_RPBE": [0.9, 0.7, 0.7]}}}, "in_rev-vdW-DF2": {"apart": {"cyclo[CCCCHCHCH]*": "C to 2 Al and 1 Ti (×2); C to 2 Al", "CCHCHCHCC*": "C to 2 Al and 1 Ti (×2); C to 1 Al; C to 3 Al and 1 Ti"}, "along_the_path": {"before": {"eV_against_the_top_on_the_structures_mesh": -1.09, "parting_C1–C2_Å": 1.44, "bonded": "C to 1 Al and 1 Ti; C to 2 Al and 1 Ti; C to 1 Al (×2)"}, "top": {"eV_against_the_top_on_the_structures_mesh": 0.0, "parting_C1–C2_Å": 2.69, "bonded": "C to 2 Al and 1 Ti (×2); C to 1 Al (×2)"}, "after": {"eV_against_the_top_on_the_structures_mesh": -0.03, "parting_C1–C2_Å": 3.0, "bonded": "C to 2 Al and 1 Ti (×2); C to 1 Al (×2)"}}, "at_the_top": {"bonds_to_the_slab_Å": {"C1–Al(s)": [1.91, 2.14], "C1–Ti(s)": [2.33], "C2–Al(s)": [1.95, 2.0], "C2–Ti(s)": [2.13], "C3–Al(s)": [2.35], "C9–Al(s)": [2.07]}, "own_bonds_Å": {"C2–C3": 1.44, "C3–H4": 1.1, "C3–C5": 1.42, "C5–H6": 1.09, "C5–C7": 1.39, "C7–H8": 1.09, "C1–C9": 1.31, "C7–C9": 1.4}, "bader_charge_e": -3.37, "bader_charges_e": {"C1": -1.15, "C2": -1.56, "C3": -0.18, "H4": 0.01, "C5": -0.02, "H6": 0.03, "C7": 0.03, "H8": 0.04, "C9": -0.55}, "work_function_eV": {"clean": 4.3, "with_it": 4.17}, "d_band_centre_of_the_bonded_atoms_when_clean_eV": 1.23, "largest_move_of_a_slab_atom_Å": 0.4, "wavenumbers_cm-1": "67 110 149 206 248 309 329 392 419 433 514 574 684 786 801 872 959 1026 1147 1202 1319 1386 1441 1648 2965 3047 3073", "structure_Å": "C1 0.00 0.00 0.97; C2 0.03 2.69 0.81; C3 0.58 3.01 2.09; H4 0.27 3.94 2.59; C5 1.52 2.24 2.83; H6 2.05 2.74 3.65; C7 1.87 0.92 2.55; H8 2.75 0.47 3.01; C9 1.11 0.17 1.65; Ti(s) 0.12 1.40 -0.88; Al(s) -1.42 -0.92 0.09; Al(s) 1.63 -1.05 0.06; Al(s) 1.61 3.69 0.09; Al(s) -1.43 3.72 0.04"}}, "doubts": ["Some of these results are doubtful; see the notes after them."], "notes_on_the_results": {"doubts": ["On a rigid slab the saddle has no imaginary mode, so its lowest one is left out of the rates."]}, "run_times": ["a search for a fragment's poses with the learned potential PET-MAD (93 atoms): 907 s on 16 vCPUs (Intel Xeon).", "a search for a step's saddles with the learned potential PET-MAD (93 atoms): 1,114 s on 16 vCPUs (Intel Xeon).", "rev-vdW-DF2 search for a saddle and its ends in our DFT code, with the learned potential PET-MAD choosing the steps (93 atoms): 676 s on 16 vCPUs (Intel Xeon).", "rev-vdW-DF2 relaxation of a slab in our DFT code (84 atoms): 22 s on 16 vCPUs (AMD EPYC).", "rev-vdW-DF2 single point on a slab in our DFT code, with a search for lower electronic states, 3 runs (84 to 93 atoms): 16 to 396 s each on 16 vCPUs (AMD EPYC, Intel Xeon).", "r²SCAN+rVV10 single point on a slab in our DFT code, with a search for lower electronic states, 2 runs (84 to 93 atoms): 87 to 241 s each on 16 vCPUs (AMD EPYC).", "optB88-vdW single point on a slab in our DFT code, with a search for lower electronic states, 2 runs (84 to 93 atoms): 23 to 36 s each on 16 vCPUs (AMD EPYC).", "RPBE single point on a slab in our DFT code, with a search for lower electronic states, 2 runs (84 to 93 atoms): 21 to 36 s each on 16 vCPUs (AMD EPYC).", "searches for saddles and their ends with a learned potential, and not DFT (93 atoms): 8 s on one shared H100.", "rev-vdW-DF2 force constants of an adsorbate by finite differences in our DFT code, 2 runs (93 atoms): 366 to 521 s each on 16 vCPUs (AMD EPYC, Intel Xeon)."]}